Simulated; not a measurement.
{"fragment": "Al(iPr-amd)(CH3)2", "formula": "AlC10H23N2", "abbreviations": {"iPr-amd": "N,N'-diisopropylacetamidinate, C8H17N2"}, "face": "Co(0001)", "about": "Part of a network of reactions for the thermal atomic layer deposition of Co on itself. The slab was cut from the crystal at rev-vdW-DF2's lattice (a = 2.478, c = 4.003 Å), and is 6.0 Å thick, with its lowest 50% of atoms held. It's a magnet in rev-vdW-DF2, with up to 1.7 μB on an atom, and the learned potentials that proposed its structures take no spin. In rev-vdW-DF2's tests of this slab with Cl, CO and an adatom, a finer k-mesh than the energies' moved an energy of adsorption by up to 0.02 eV (1.2%), a wider cell (where the site was the same) by 0.01 eV (0.7%), and more held layers by 0.02 eV (0.9%), where the percentages are of those energies' mean size. r²SCAN+rVV10 makes the clean slab a stronger magnet than rev-vdW-DF2 does (1.80 μB an atom against 1.67), and can stand apart on it: counted from CH₄ and H₂, it puts a C atom 0.67 eV higher, against at most 0.13 on the pure metals without spin.", "method": "Plane-wave PAW DFT. rev-vdW-DF2 made the structures and vibrations, from starts that learned potentials proposed, and r²SCAN+rVV10, optB88-vdW and RPBE are single points on those structures. optB88-vdW is close kin to rev-vdW-DF2, so their agreement shows little, and RPBE has no dispersion, so it binds large fragments too weakly. A star marks what is adsorbed. Each fragment is alone in its cell on a clean face, where a film that grows is crowded and rough. Energies are electronic, with no zero-point energy unless they say so. The slab is Co100, with its lowest 50 atoms held, in a cell of 1.33 nm² by 25 Å, with a dipole correction. Its k-mesh is 2×2 shifted for structures and 2×2 shifted for energies, which are extrapolated from a Gaussian smearing of 0.2 eV. Each energy had a search for lower electronic states. rev-vdW-DF2's also tested for a magnet, and the other methods have spin only where it found one. Free molecules and solids were relaxed in rev-vdW-DF2 too, in cells and meshes of their own, and each method has one cutoff for them and the slab. Atoms count as bonded within 1.22 times the sum of their covalent radii plus 0.1 Å, and hollows of different stacking aren't told apart. Wavenumbers are with the slab held still, so by the reduced mass the stretch of a bond to one of its atoms is too low, by up to about half where that atom is much the lighter.", "search": "The learned potential PET-MAD relaxed 112 starts, which were made by docking it at random sites. It then tried 96 changes to the lowest. Another learned potential relaxed 144 more starts. DFT relaxed 5 of the proposed structures.", "known_errors": ["Against 9 binding energies of H, O and small molecules on Ru, Rh and Ir, derived from measurements, the mean absolute error was 0.33 eV (29% of the mean size) in rev-vdW-DF2, 0.49 (43%) in r²SCAN+rVV10, 0.33 (29%) in optB88-vdW and 0.29 (25%) in RPBE. In rev-vdW-DF2, all of them were too strong. RPBE's error is mostly that of NH₃ and two alkanes, which it binds too weakly or not at all. In rev-vdW-DF2, 7 differences between them of over 0.2 eV (0.61 on average) were 25% off, and 100% had the right sign. So rev-vdW-DF2 missed our pass mark (0.2 eV and 25%, with differences under 50% off and 85% right in sign). Trends between faces are barely tested. No measured case had a halogen, a precursor or a large ligand, or was on Mo or a compound.", "In all 26 whole reactions that were checked against tabulated enthalpies (of metal halides, carbonyls and RuO₄), all four methods put the way from the gaseous precursor to the film too far uphill, by a mean 1.6 to 1.9 eV a molecule (47% to 57% of the mean size). Their spread doesn't show this error, and how it's shared among the steps is unknown.", "A random 75 early fragments were searched again, about three times as hard and from another seed. In rev-vdW-DF2 that found a state over 0.1 eV lower (3% of a mean formation energy) in 6 of them, by at most 0.8 eV. The larger ones among them had had about 50 to 65 starts on PET-MAD, where later ones have 112."], "first_starts_that_became_something_else_on_PET-MAD": {"Al(iPr-amd)(CH3)* + CH3*": 64, "Al(iPr-amd)* + 2 CH3*": 10, "Al(CH3CH(CH3)NC(CH2)NCH(CH3)CH3)(CH3)* + CH3* + H*": 7, "Al(iPr-amd)(CH2)(CH3)* + H*": 5, "others": 9}, "adsorption_energy_eV": {"reaction": "Al(iPr-amd)(CH3)2(g) → Al(iPr-amd)(CH3)2*", "rev-vdW-DF2": -1.09, "r²SCAN+rVV10": -1.31, "optB88-vdW": -1.3, "RPBE": 0.55, "range": "1.86 eV, 175% of their mean size (0.22 eV without RPBE)", "signs": "differ, but only by RPBE's"}, "formation_energy_eV": {"reaction": "Al(solid) + 10 CH4(g) + 2 NH3(g) → Al(iPr-amd)(CH3)2* + 11.5 H2(g)", "rev-vdW-DF2": 5.59, "r²SCAN+rVV10": 6.33, "optB88-vdW": 5.06, "RPBE": 9.15, "range": "4.09 eV, 63% of their mean size (1.27 eV without RPBE)", "signs": "agree"}, "desorption": {"about": "Whole, by detailed balance with an ideal gas, assuming that every collision sticks with no barrier, on 15 sites a nm². It may react sooner. The adsorbate's atoms vibrate harmonically on a rigid slab, with imaginary modes and those under 50 cm⁻¹ raised to that, which understates the entropy of what is loosely bound.", "°C": [200, 300, 400], "rev-vdW-DF2_zero_point_change_on_adsorbing_eV": -0.02, "free_energy_of_adsorption_at_10_Pa_eV": {"rev-vdW-DF2": [0.35, 0.64, 0.94], "r²SCAN+rVV10": [0.12, 0.42, 0.71], "optB88-vdW": [0.14, 0.43, 0.73]}, "log10_rate_constant_per_s": {"rev-vdW-DF2": [7.4, 9.4, 10.7], "r²SCAN+rVV10": [5.0, 7.4, 9.0], "optB88-vdW": [5.2, 7.5, 9.1], "range": [2.4, 2.0, 1.7]}, "unbound_at_this_structure_or_too_weakly_bound_for_a_rate_in": ["RPBE"]}, "in_rev-vdW-DF2": {"bonded": "no bond to the slab", "bonds_to_the_slab_Å": "none, and the nearest contact is 1.92 Å", "own_bonds_Å": {"Al1–C2": 1.96, "Al1–C6": 2.01, "Al1–C14": 2.36, "C10–C14": 1.5, "Al1–N15": 1.94, "C14–N15": 1.34, "N15–C16": 1.46, "C16–C18": 1.53, "C16–C22": 1.53, "Al1–N26": 1.94, "C14–N26": 1.34, "N26–C27": 1.46, "C27–C29": 1.53, "C27–C33": 1.53}, "bader_charge_e": 0.01, "bader_charges_e": {"Al1": 2.35, "C2": -0.71, "C6": -0.68, "C10": -0.0, "C14": 0.96, "N15": -1.35, "C16": 0.39, "C18": 0.02, "C22": 0.02, "N26": -1.35, "C27": 0.39, "C29": 0.02, "C33": 0.02}, "work_function_eV": {"clean": 5.22, "with_it": 4.57}, "moment_of_the_cell_μB": {"clean": 165.6, "with_it": 165.39}, "largest_move_of_a_slab_atom_Å": 0.09, "wavenumbers_cm-1": "30 38 45 55 57 67 71 76 88 91 103 116 124 133 140 166 177 188 217 224 228 238 266 267 280 302 372 372 388 426 450 482 549 555 573 621 632 639 666 689 825 825 835 868 897 898 921 929 933 991 1003 1006 1060 1106 1113 1133 1147 1155 1181 1246 1269 1291 1294 1305 1315 1341 1342 1344 1360 1364 1387 1396 1404 1408 1413 1423 1425 1428 1430 1442 1443 1451 1453 1466 1475 2598 2804 2807 2906 2906 2927 2939 2941 2941 2964 2968 2969 2995 2999 3000 3002 3003 3008 3009 3016 3019 3020 3024", "structure_Å": "Al1 0.00 0.00 4.22; C2 0.67 0.38 6.03; H3 -0.01 -0.01 6.80; H4 1.66 -0.07 6.20; H5 0.78 1.46 6.20; C6 1.08 0.62 2.65; H7 0.37 0.22 1.86; H8 1.17 1.71 2.61; H9 2.07 0.13 2.60; C10 -3.28 -1.86 3.43; H11 -3.09 -2.78 2.85; H12 -3.97 -1.23 2.86; H13 -3.77 -2.15 4.37; C14 -2.00 -1.14 3.71; N15 -0.80 -1.72 3.87; C16 -0.54 -3.15 3.76; H17 -1.04 -3.55 2.85; C18 -1.06 -3.93 4.97; H19 -2.14 -3.81 5.10; H20 -0.56 -3.57 5.89; H21 -0.85 -5.00 4.86; C22 0.96 -3.35 3.58; H23 1.51 -2.97 4.46; H24 1.33 -2.82 2.69; H25 1.20 -4.42 3.46; N26 -1.89 0.19 3.87; C27 -2.99 1.14 3.76; H28 -3.58 0.91 2.85; C29 -3.92 1.10 4.98; H30 -4.37 0.10 5.11; H31 -3.36 1.34 5.89; H32 -4.74 1.83 4.86; C33 -2.40 2.54 3.58; H34 -3.19 3.29 3.46; H35 -1.79 2.82 4.46; H36 -1.75 2.58 2.69"}, "doubts": ["Some of these results are doubtful; see the notes after them."], "notes_on_the_results": {"doubts": ["In DFT 3 of its 5 starts didn't stay whole, and the lowest of those became Al(iPr-amd)(CH3)* + CH3*, so this minimum may be a high and short-lived one, whose energy is no guide to how strongly the face binds it."]}, "run_times": ["a search for a fragment's poses with the learned potential PET-MAD (136 atoms): 1,809 s on 16 vCPUs (AMD EPYC).", "relaxations with a learned potential, and not DFT (136 atoms): 63 s on one shared H100.", "rev-vdW-DF2 relaxation of a slab, 6 runs (100 to 136 atoms): 225 to 4,478 s each on 16 vCPUs (AMD EPYC, Intel Xeon).", "rev-vdW-DF2 single point on a slab, with a search for lower electronic states, 3 runs (100 to 136 atoms): 306 to 685 s each on 16 vCPUs (AMD EPYC, Intel Xeon).", "r²SCAN+rVV10 single point on a slab, with a search for lower electronic states, 2 runs (100 to 136 atoms): 836 to 1,546 s each on 16 vCPUs (Intel Xeon).", "optB88-vdW single point on a slab, with a search for lower electronic states, 2 runs (100 to 136 atoms): 289 to 442 s each on 16 vCPUs (AMD EPYC).", "RPBE single point on a slab, with a search for lower electronic states, 2 runs (100 to 136 atoms): 297 to 1,217 s each on 16 vCPUs (AMD EPYC, Intel Xeon).", "rev-vdW-DF2 force constants of an adsorbate by finite differences in the DFT code, 6 runs (136 atoms): 1,963 to 3,742 s each on 16 vCPUs (AMD EPYC, Intel Xeon)."]}